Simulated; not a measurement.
{"formula": "BiGaSe", "space_group": "P3m1", "property": "electric field gradients and quadrupole couplings", "method": {"name": "r²SCAN+rVV10", "program": "dft", "known_error": "In our tests on 74 crystals, 83 quadrupole couplings of various elements lay typically 10% from the measured ones, and within 25% four times in five, though small ones can be far off."}, "notes": ["The gradients are for atoms at rest. Vzz is the tensor's principal value of largest size. A coupling is the size of eQVzz/h, for the isotope's tabulated quadrupole moment Q (Stone, IAEA, INDC(NDS)-0833, 2021, and for Bi arXiv:2503.19488). The gradients are calculated with harder PAW data than usual, which can change the gradients at elements other than Bi by about a tenth.", "Spin–orbit coupling is left out, which can move the gradients at and beside Bi. In our tests it moved some heavy elements' by next to nothing, and Bi's in Bi₂Se₃ by over half."], "caution": "Some of these results are doubtful; see the notes after them.", "structure": {"cell": {"a": 3.616, "c": 7.4}, "sites": [["Bi", "1a", 0, 0, 0], ["Ga", "1a", 0, 0, 0.3661], ["Se", "1b", "1/3", "2/3", 0.5341]], "relaxed_in": "r²SCAN+rVV10", "starting_structure": "a calculated one from the Alexandria database"}, "values": {"sites": {"Bi": {"Vzz_1e21_V_per_m2": -50.2, "asymmetry": 0.0, "Vzz_axis": "along c (towards a neighbouring Ga)", "isotope": "209Bi", "quadrupole_coupling_size_MHz": 512, "highest_NQR_line_MHz": 85.3}, "Ga": {"Vzz_1e21_V_per_m2": -6.63, "asymmetry": 0.0, "isotope": "69Ga", "quadrupole_coupling_size_MHz": 27.4, "highest_NQR_line_MHz": 13.7}, "Se": {"Vzz_1e21_V_per_m2": -3.26, "asymmetry": 0.0}}}, "ground_state": {"method": "r²SCAN+rVV10", "program": "dft", "energy_above_hull_meV_per_atom": 76, "magnetic_order": "none"}, "notes_on_the_results": {"notes": ["By Löwdin's projections, Bi's p orbital along the axis of Vzz holds 1.10 electrons, and the two across it 0.97 each on average. These counts move charge from anions to cations, so they compare only between sites with like neighbours, and to about 0.03 electron. In our tests an imbalance of under 0.2 electron followed the gradient poorly.", "At Ga and Se, a coarser mesh of k-points may change the gradient by up to a quarter, or by 0.04 × 10²¹ V/m² where it is small.", "The remaining notes are on the crystal's structure and ground state.", "The crystal's relaxation began in space group Cm with 3 atoms in the primitive cell, and ended within 0.03 Å of the higher symmetry of space group P3m1."]}, "run_times": {"this_property": ["r²SCAN+rVV10 single point with electric field gradients, 2 runs (3 atoms, 800 eV cutoff): 63 s (4,761 k-points) and 2.3 min (12,493 k-points) on 16 vCPUs (AMD EPYC).", "r²SCAN+rVV10 single point (3 atoms, 2,592 k-points): 18 s on 16 vCPUs (AMD EPYC).", "Together these used 58 vCPU-minutes."]}}